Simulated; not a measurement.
{"formula": "Rb4KNp3O12", "space_group": "Im-3m", "property": "refractive index and optical absorption", "method": {"name": "r²SCAN by independent particles, moved to HSE06's gap, without excitons, local fields, phonons or spin–orbit coupling", "program": "dft", "known_error": "We have no test on magnets, and in our tests on 54 other crystals with direct gaps over 1.2 eV, it missed the refractive index measured below the gap by 3% on average."}, "notes": ["Spin–orbit coupling, which is left out, splits a partly filled f shell, and may change the gap and this spectrum markedly.", "The onsets share the error of HSE06's gap. We have no test on such magnets, and in our tests on four magnetic dioxides of actinides HSE06 missed the measured gap by 0.3 eV on average.", "The remaining notes are on the crystal's structure and ground state.", "A partly filled 5f shell has several states in r²SCAN, and a calculation can end in one that is up to 0.1 eV per atom above the lowest, with another gap and another ranking of the magnetic orders.", "The ground state's moments on neptunium are the spins alone, without the orbital moments that spin–orbit coupling brings. The real moments on neptunium, and their order, may be quite different, or they may vanish.", "r²SCAN puts the filled 5f levels of neptunium too high and the empty ones too low, so the real gap may be much wider than r²SCAN's, as it was by 1.5 to 2 eV in our tests of three dioxides.", "With spin–orbit coupling a gap in r²SCAN is usually too narrow, so it needn't be nearer the real one than the gap without.", "r²SCAN can choose the wrong magnetic order, or give one to a crystal that really has none."], "caution": "Some of these results are doubtful; see the notes after them.", "structure": {"cell": {"a": 8.771}, "sites": [["Rb", "8c", 0.25, 0.25, 0.25], ["K", "2a", 0, 0, 0], ["Np", "6b", 0, 0.5, 0.5], ["O", "12d", 0.25, 0, 0.5], ["O", "12e", 0.2897, 0, 0]], "relaxed_in": "r²SCAN", "starting_structure": "a calculated one from the Alexandria database"}, "values": {"refractive_index_at_long_wavelengths": 1.95, "electronic_permittivity": 3.81, "refractive_index_at_589_nm": 2.01, "abbe_number": 22, "onset_of_direct_absorption_at_1_per_μm_eV": 3.98, "onset_above_band_gap_eV": 1.12, "onset_of_direct_absorption_at_10_per_μm_eV": 4.23, "direct_absorption_at_589_nm_per_μm": 0, "efficiency_of_an_ideal_solar_cell_0.5_μm_thick_by_direct_absorption_percent": 0.2}, "ground_state": {"method": "r²SCAN", "program": "dft", "energy_above_hull_meV_per_atom": 0, "magnetic_order": "antiferromagnetic"}, "notes_on_the_results": {"notes": ["Every transition is moved up by 2.28 eV, which makes the least direct gap 2.88 eV, as in HSE06. The band gap in HSE06 is 2.86 eV, and without phonons nothing is absorbed between the two.", "The transition across r²SCAN's least direct gap, at H, is forbidden or nearly so: its Kane energy 2|p|²/m is under 0.01 eV. No transition at that point up to 3.0 eV higher has a mean Kane energy of 1 eV.", "Direct absorption that is under 1 per μm, but can still matter in a thick piece, begins at the least direct gap of 2.88 eV.", "Some polarisation reaches 1 per μm at 3.97 eV, and at 4.14 eV all of them do, a spread of 0.17 eV.", "Up to 10 eV, the mean ε₂, smoothed by 0.1 eV, has peaks of 3.3 at 4.7 eV, 3.3 at 7.1 eV and 2.7 at 8.6 eV.", "Sunlight (AM1.5G) offers 2.7 mA/cm² above the band gap of 2.86 eV, of which a film 500 nm thick on a mirror, with no reflection at its front, absorbs 0.1. With only the radiative loss of a perfect absorber with that gap, a film's efficiency would be 0.2%. That is as uncertain as the absorption near the edge.", "The shift exceeds the gap that it corrects, so the strength of the absorption near the edge is uncertain. Where that absorption is strong, the index is uncertain too, even at long wavelengths. In a magnet one shift for all transitions is crude, and those within an ion's own shell, which colour many such crystals, are missing. Its magnetic order, with its orbitals, has less symmetry than the given structure, and so adds to any difference between polarisations. Domains, or warmth, would average that part out. With Np, spin–orbit coupling could lower the edge by anything from almost nothing to about 1.2 eV, and no value from this spectrum is corrected for that. If p, d or f levels of Np form a band edge, spin–orbit coupling mixes them, which can brighten a weak or forbidden transition, though not one that parity forbids, and can shrink the spread between polarisations. r²SCAN misplaces the f levels of Np, so the transitions from or to them are unreliable.", "The order of its spins splits polarisations that the given structure makes alike, so the spread of the onsets is unsure, and the birefringence may owe something to that order.", "The remaining notes are on the crystal's structure and ground state.", "A distortion to a lower symmetry shifts atoms by up to 0.07 Å, which is averaged out in the structure that is given."]}, "run_times": {"this_property": ["HSE06 single point with band energies, 2 runs (20 atoms, 3×3×3 k-mesh, bands at 5 k-points, spin-polarised): 3.8 to 5.1 min each on 16 vCPUs (Intel Xeon).", "PBEsol+U single point, 2 runs (20 atoms, 2×2×2 k-mesh, spin-polarised): 31 to 41 s each on 4 vCPUs (Intel Xeon).", "PBEsol+U search for the lowest filling of the orbitals (20 atoms, 2×2×2 k-mesh, spin-polarised, light settings): 2.3 min on 4 vCPUs (Intel Xeon).", "r²SCAN single point with independent-particle optics, 2 runs (20 atoms, 108 k-points, spin-polarised): 46 s (1 k-point for the optics, 63 empty bands) and 10 min (105 empty bands, k·p interpolation between the k-points) on 16 vCPUs (Intel Xeon).", "Together these used 5.6 vCPU-hours."]}}